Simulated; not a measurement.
{"formula": "Pd2ZrGa", "space_group": "Fm-3m", "property": "pair of antisites", "of": {"defect": "two of Ga, Pd and Zr on each other's sites", "charge": 0}, "method": {"name": "r²SCAN supercell, relaxed in a fixed cell", "program": "dft", "known_error": "It wasn't checked against measurement; in our tests larger cells changed it by up to 0.52 eV, and may change it by more where the two atoms aren't neighbours or leave their sites."}, "values": {"energy_to_exchange_two_nearby_atoms_eV": null}, "structure": {"cell": {"a": 6.411}, "sites": [["Pd", "8c", 0.25, 0.25, 0.25], ["Zr", "4a", 0, 0, 0], ["Ga", "4b", 0.5, 0.5, 0.5]], "relaxed_in": "r²SCAN", "starting_structure": "a calculated one from the Materials Cloud three-dimensional crystals database, as copied in the data set Massive Atomic Diversity"}, "ground_state": {"method": "r²SCAN", "program": "dft", "energy_above_hull_meV_per_atom": 52, "magnetic_order": "none"}, "notes_on_the_results": {"notes": ["Its energy isn't settled. The crystal itself has a lower form, into which the defect lets it relax. With both atoms back on their own sites, the supercell of 64 atoms relaxes to 8 meV per atom under the crystal, or 0.54 eV in all. There Pd has moved furthest, by 0.84 Å, and to within 0.1 Å the space group is R3m. In a metal, so small a gain may come from the sampling of k-points. In a supercell of 64 atoms that repeats every 11.1 Å, the calculation gave 0.89 eV for the exchange of Ga–Pd (2.78 Å). The swap is set against the supercell relaxed without it, which lies 0.54 eV under the undistorted crystal. A lone swap's energy in this crystal may be very different, so nothing here counts as a value. A learned potential (PET-OMat) finds the crystal itself ready to distort, as DFT does, so DFT started from the undistorted crystal. Other minima weren't looked for, and one may be lower.", "The remaining notes are on the crystal's structure and ground state.", "Another structure of this formula, one from Alexandria in space group P6_3/mmc, lies 37 meV per atom below the crystal."]}, "run_times": {"this_property": ["The learned potential PET-OMat, relaxations of a supercell with an antisite pair (64 atoms, 3 defect positions): 50 s on 16 vCPUs (AMD EPYC).", "r²SCAN relaxation in a fixed cell, 4 runs (64 atoms, 3×3×3 k-mesh): from 84 s (8 steps) to 2.2 min (12 steps) on 16 vCPUs (AMD EPYC), summing to 6.6 min.", "r²SCAN single point, 8 runs (64 atoms): from 80 s (3×3×3 k-mesh, spin-polarised) to 2.9 min (6×6×6 k-mesh) on 16 vCPUs (AMD EPYC), summing to 14 min.", "r²SCAN single point, 2 runs (4 atoms): 5 s (432 k-points) and 7 s (3,456 k-points) on 4 vCPUs (AMD EPYC).", "Together these used 5.6 vCPU-hours.", "Its runs, timed or not, include those on the perfect crystal."]}}